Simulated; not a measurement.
{"material": "amorphous B₄₅C₄₀N₁₅ at 2.790 g/cm³", "family": "covalent amorphous films", "design": {"base": "B", "second": "N", "second_percent": 15, "third": "C", "third_percent": 40, "fourth": null, "fourth_percent": 0, "packing": 88}, "nominal_atomic_percent": {"B": 45.0, "C": 40.0, "N": 15.0}, "method": "One cell of this glass, which learned potentials quenched from the melt and DFT then relaxed. One cell's values scatter about the glass's. Springs hindered gas molecules from forming while it was hot, and where there is Si they also hinder any O from bonding to C or H. The density is an input. So fast a quench leaves far more dangling bonds than a real film has, and the composition may really crystallise or unmix. VASP then calculated the cells in r²SCAN+rVV10 at one k-point, without spin. A cell counts as relaxed if no force is over 0.15 eV/Å. A learned potential proposes how the ions follow a strain or a field, and directions in which it slides are pinned. That can leave one cell's modulus a fifth too high. The moduli are Voigt's averages, an upper bound. Neighbours are counted within 0.4 Å of the sum of their covalent radii but not across four-membered rings, and their means are over the atoms other than hydrogen. The mean bond length averages each kind of bond's median, and leaves out bonds to hydrogen. The formation energy is from the elements' crystals and molecules, whose runs had their own cutoff and k-meshes, with no correction. The electrons' responses are plain r²SCAN's. The spectrum is of independent electrons on a finer mesh, with the empty bands raised by HSE06's shift. The index is at 633 nm, from ε∞ in a finite field, with that spectrum's dispersion. A defect's absorption can pull a cell's index below √ε∞.", "check_against_measurements": {"summary": "Against measurements on deposited films, at their measured densities, this method's mean error, and its root-mean-square error in a change, were: Young's modulus 15% high and 31% (9 cases, and 4 with no value); index 31% high and 76% (10 cases, and 7 with no value); dielectric constant κ 4% low and 23% (13 cases, and 1 with no value). Over amorphous materials of all sorts, they were 1% high and 2% for 50 bond lengths, and 1% high and 13% for 53 coordination numbers. The index did no better than predicting no change. No formation energy or thermal conductivity was compared.", "properties": {"Young's modulus": {"bar": "missed, with an error in a change of 31%, against a bar of 22% and 143% for predicting no change", "least_change_taken_as_resolved": "37%"}, "dielectric constant κ": {"bar": "missed, with an error in a change of 23%, against a bar of 15% and 40% for predicting no change", "least_change_taken_as_resolved": "27%"}, "mean bond length": {"bar": "missed, with an error in a change of 2.7% among films, against a bar of 2% and 22% for predicting no change", "least_change_taken_as_resolved": "4%"}, "mean coordination number": {"bar": "missed, with an error in a change of 13% (15% among films), against a bar of 10% and 69% for predicting no change", "least_change_taken_as_resolved": "17%"}}, "failed": {"refractive index": "an error in a change of 76%, against a bar of 3.5% and 18% for predicting no change"}}, "atoms_in_the_cell": {"B": 45, "C": 40, "N": 15}, "density_g_per_cm3": 2.79, "youngs_modulus_gpa": 415.976, "mean_coordination": 3.88, "mean_bond_length_angstrom": 1.581, "formation_energy_ev_per_atom": 0.037, "pressure_gpa": 8.226, "static_dielectric_constant": 10.425, "refractive_index": 3.054, "bulk_modulus_gpa": 261.826, "shear_modulus_gpa": 168.383, "electronic_dielectric_constant": 7.622, "hse06_gap_between_levels_at_gamma_ev": 2.058, "failures": [], "structure_from_the_learned_potential": {"cubic_cell_side_angstrom": 8.881, "positions_angstrom": {"B": [[8.58, 5.021, 4.926], [3.288, 3.447, 1.225], [1.67, 0.963, 4.519], [1.014, 5.959, 6.713], [0.662, 4.968, 1.592], [5.603, 2.315, 6.927], [6.856, 6.119, 3.508], [0.008, 1.97, 0.951], [3.446, 8.854, 3.902], [6.91, 5.606, 0.459], [1.866, 5.615, 4.367], [2.402, 7.68, 0.817], [3.436, 0.899, 6.402], [1.563, 3.011, 3.322], [2.649, 1.551, 1.991], [5.32, 6.811, 5.643], [5.834, 5.424, 7.788], [7.098, 4.143, 5.323], [3.822, 5.165, 0.321], [2.475, 7.676, 5.78], [7.408, 2.373, 5.274], [5.745, 0.162, 6.979], [6.849, 0.908, 0.239], [4.838, 7.413, 3.111], [7.634, 3.283, 8.028], [8.387, 0.72, 6.002], [7.654, 5.445, 6.41], [6.425, 1.625, 4.153], [1.666, 0.683, 8.508], [4.713, 4.718, 4.327], [1.51, 8.685, 2.03], [0.371, 6.76, 3.244], [3.987, 4.89, 6.598], [4.117, 1.275, 8.755], [4.748, 2.149, 4.345], [3.266, 2.998, 5.058], [5.838, 3.278, 3.355], [6.335, 8.681, 4.339], [8.51, 0.158, 3.521], [5.055, 0.635, 2.104], [4.33, 7.225, 7.959], [0.868, 3.28, 5.569], [7.216, 7.613, 6.889], [0.466, 8.465, 7.668], [5.844, 3.663, 0.895]], "C": [[1.538, 5.719, 2.834], [6.979, 8.831, 5.973], [8.763, 5.399, 7.552], [3.239, 6.346, 1.102], [4.861, 0.705, 3.765], [5.131, 7.849, 1.653], [8.286, 6.256, 8.664], [8.332, 5.871, 1.201], [6.601, 2.795, 2.011], [7.133, 6.355, 1.901], [3.494, 3.431, 6.54], [2.309, 3.546, 0.048], [7.173, 0.692, 3.145], [1.083, 4.092, 0.308], [0.132, 1.363, 7.383], [7.13, 8.253, 0.222], [2.441, 2.858, 7.571], [1.743, 7.979, 8.356], [0.945, 2.899, 7.071], [4.045, 7.529, 0.65], [8.147, 2.837, 2.088], [6.507, 1.221, 1.841], [6.53, 4.277, 8.583], [4.012, 3.424, 3.641], [2.856, 1.371, 7.782], [1.598, 7.377, 6.998], [5.56, 1.285, 8.099], [8.439, 3.367, 4.605], [0.215, 3.946, 7.966], [8.093, 1.804, 8.512], [2.861, 3.185, 2.627], [4.364, 2.138, 5.961], [2.994, 6.565, 4.779], [0.018, 3.128, 3.203], [2.684, 6.507, 2.385], [8.08, 7.661, 8.241], [4.271, 5.683, 7.845], [4.213, 5.745, 5.322], [3.403, 7.18, 3.488], [6.443, 7.383, 1.131]], "N": [[8.226, 6.116, 4.051], [0.269, 0.555, 4.775], [5.892, 7.22, 4.17], [2.32, 0.596, 3.11], [6.86, 3.025, 6.474], [2.771, 0.146, 5.304], [6.175, 4.561, 4.145], [4.74, 7.978, 6.749], [1.124, 5.048, 5.482], [1.884, 2.536, 4.722], [1.301, 1.153, 1.068], [3.926, 1.259, 1.276], [4.52, 4.106, 1.022], [6.488, 6.317, 6.602], [0.352, 8.059, 2.727]]}}, "structure_relaxed_by_dft": {"cubic_cell_side_angstrom": 8.881, "positions_angstrom": {"B": [[8.64, 4.992, 4.972], [3.338, 3.64, 1.303], [1.638, 0.953, 4.506], [1.071, 5.952, 6.755], [0.675, 4.935, 1.634], [5.653, 2.26, 6.905], [6.908, 6.106, 3.549], [8.858, 1.983, 0.931], [3.406, 8.838, 3.871], [6.95, 5.646, 0.431], [1.897, 5.587, 4.392], [1.982, 7.587, 0.837], [3.379, 0.987, 6.379], [1.583, 2.998, 3.316], [2.595, 1.559, 1.973], [5.328, 6.777, 5.6], [5.8, 5.385, 7.766], [7.119, 4.136, 5.296], [3.657, 5.179, 0.293], [2.483, 7.69, 5.797], [7.558, 2.383, 5.376], [5.714, 0.131, 6.924], [6.84, 0.902, 0.259], [4.852, 7.256, 3.073], [7.631, 3.308, 8.075], [8.356, 0.717, 5.988], [7.661, 5.376, 6.446], [6.659, 1.777, 4.171], [1.732, 0.7, 8.531], [4.707, 4.709, 4.248], [1.392, 8.673, 2.043], [0.381, 6.756, 3.326], [3.99, 4.886, 6.54], [4.141, 1.282, 8.731], [4.836, 2.083, 4.338], [3.289, 2.972, 5.031], [5.831, 3.238, 3.406], [6.24, 8.693, 4.279], [8.444, 0.14, 3.549], [4.985, 0.958, 2.182], [4.324, 7.18, 7.896], [0.923, 3.334, 5.585], [7.177, 7.588, 6.849], [0.421, 8.54, 7.639], [5.806, 3.821, 0.983]], "C": [[1.541, 5.682, 2.866], [6.944, 8.806, 5.938], [8.793, 5.385, 7.551], [3.034, 6.48, 1.042], [4.799, 0.627, 3.724], [5.153, 7.425, 1.577], [8.31, 6.246, 8.658], [8.396, 5.858, 1.199], [6.591, 2.859, 2.032], [7.236, 6.305, 1.917], [3.523, 3.429, 6.5], [2.412, 3.732, 0.004], [7.155, 0.762, 3.158], [1.135, 4.131, 0.313], [0.094, 1.42, 7.347], [7.133, 8.245, 0.221], [2.495, 2.91, 7.569], [1.684, 8.016, 8.341], [0.949, 2.904, 7.092], [4.182, 7.347, 0.62], [8.139, 2.883, 2.068], [6.458, 1.257, 1.834], [6.489, 4.298, 8.607], [4.042, 3.367, 3.637], [2.865, 1.423, 7.784], [1.628, 7.353, 6.981], [5.558, 1.221, 8.086], [8.475, 3.425, 4.591], [0.225, 3.924, 7.995], [8.055, 1.807, 8.515], [2.879, 3.138, 2.612], [4.408, 2.124, 5.95], [2.99, 6.58, 4.786], [0.03, 3.151, 3.176], [2.672, 6.498, 2.419], [8.061, 7.674, 8.203], [4.238, 5.649, 7.822], [4.21, 5.73, 5.259], [3.398, 7.176, 3.467], [6.498, 7.259, 1.069]], "N": [[8.258, 6.138, 4.174], [0.245, 0.546, 4.777], [5.905, 7.17, 4.123], [2.255, 0.576, 3.085], [6.887, 3.074, 6.506], [2.759, 0.162, 5.318], [6.186, 4.557, 4.156], [4.78, 7.894, 6.716], [1.194, 5.019, 5.536], [1.892, 2.534, 4.714], [1.274, 1.21, 1.049], [3.9, 1.25, 1.263], [4.523, 4.393, 1.236], [6.5, 6.237, 6.6], [0.278, 8.029, 2.774]]}}, "run_times": ["melt and quenches on learned NEPs in LAMMPS, and an anneal on PET-MAD-S 1.6, 6 runs (100 atoms): 8,362 to 11,334 s each on 4 vCPUs (AMD EPYC).", "r²SCAN+rVV10 relaxation in VASP, 5 runs (100 atoms): 341 to 1,045 s each on 16 vCPUs (AMD EPYC, Intel Xeon).", "r²SCAN response to a field in VASP, 4 runs (100 atoms): 342 to 1,012 s each on 16 vCPUs (AMD EPYC, Intel Xeon).", "r²SCAN+rVV10 force constants in VASP, 4 runs (100 atoms): 253 to 649 s each on 16 vCPUs (AMD EPYC, Intel Xeon).", "r²SCAN+rVV10 elastic constants in VASP, 4 runs (100 atoms): 472 to 767 s each on 16 vCPUs (AMD EPYC, Intel Xeon).", "HSE06 levels in VASP, 4 runs (100 atoms): 39 to 70 s each on 16 vCPUs (AMD EPYC, Intel Xeon).", "r²SCAN optical spectrum in VASP, 4 runs (100 atoms): 222 to 294 s each on 16 vCPUs (AMD EPYC).", "r²SCAN+rVV10 elastic constants in VASP, with no result: 363 s on 16 vCPUs (AMD EPYC)."]}